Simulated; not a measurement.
{"formula": "BaCu4Ge2", "space_group": "Cmmm", "property": "Bader charges", "method": {"name": "r²SCAN, with Bader's analysis of the density", "program": "our DFT code", "known_error": "In our tests on over 100 crystals, our DFT code's and VASP's mean charges of an element differed by 0.01 e in the median, and by about 0.3 e at most, in perchlorates, where our DFT code's match a calculation with all the electrons."}, "notes": ["A Bader charge is not an oxidation state: in a salt it's usually smaller, and in an alloy it also counts how the atoms share the space.", "Our own script averages the atoms' charges, and gives any maximum of the density on a bond between two like atoms of a non-metal or metalloid to those atoms.", "Electrons between the atoms, as in an electride, count as an atom's unless the density has a maximum there."], "values": {"mean_charges_e": {"Ba": 1.29, "Cu": -0.06, "Ge": -0.52}, "mean_basin_volumes_Å3": {"Ba": 26.6, "Cu": 14.3, "Ge": 23.0}}, "structure": {"cell": {"a": 4.173, "b": 14.788, "c": 4.205}, "sites": [["Ba", "2a", 0, 0, 0], ["Cu", "4i", 0, 0.2982, 0], ["Cu", "4j", 0, 0.2021, 0.5], ["Ge", "4j", 0, 0.3783, 0.5]], "relaxed_in": "r²SCAN", "starting_structure": "a calculated one from the Alexandria database"}, "ground_state": {"method": "r²SCAN", "program": "our DFT code", "energy_above_hull_meV_per_atom": 72, "magnetic_order": "none"}, "run_times": {"this_property": ["Our DFT code, r²SCAN single point with Bader charges (7 atoms, 672 k-points): 34 s on 4 vCPUs (AMD EPYC)."]}}